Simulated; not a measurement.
{"formula": "KMnTiSe3", "space_group": "P-1", "property": "refractive index and optical absorption", "method": {"name": "r²SCAN by independent particles, moved to HSE06's gap, without excitons, local fields, phonons or spin–orbit coupling", "program": "dft", "known_error": "We have no test on magnets, and in our tests on 54 other crystals with direct gaps over 1.2 eV, it missed the refractive index measured below the gap by 3% on average."}, "notes": ["HSE06 can hold up moments and open a false gap in a compound that is really a metal, as many with one d electron or a mixed valence are.", "The onsets share the error of HSE06's gap. In our tests on 44 magnetic insulators of 3d metals, HSE06 missed the measured gap, mostly an edge of absorption, by 0.7 eV on average, and was usually too wide.", "Coordinates of k are in the reciprocal axes of the conventional cell.", "The remaining notes are on the crystal's structure and ground state.", "r²SCAN can choose the wrong magnetic order, or give one to a crystal that really has none."], "caution": "Some of these results are doubtful; see the notes after them.", "values": {"refractive_index_at_long_wavelengths": 2.61, "electronic_permittivity": 6.82, "refractive_index_at_589_nm": 2.75, "refractive_index_at_589_nm_by_polarisation": {"nearly perpendicular to the bc plane": 2.46, "at 11° from b": 2.75, "at 12° from c": 3.03}, "birefringence_at_long_wavelengths": 0.463, "birefringence_at_589_nm": 0.577, "abbe_number": null, "onset_of_direct_absorption_at_1_per_μm_eV": 1.71, "onset_above_band_gap_eV": 0.15, "onset_of_direct_absorption_at_10_per_μm_eV": 2.33, "direct_absorption_at_589_nm_per_μm": 7.9, "efficiency_of_an_ideal_solar_cell_0.5_μm_thick_by_direct_absorption_percent": 26.2}, "structure": {"cell": {"a": 7.673, "b": 7.751, "c": 10.958, "alpha": 69.47, "beta": 84.55, "gamma": 75.04}, "sites": [["K", "2i", 0.4957, 0.0029, 0.2527], ["K", "2i", 0.4969, 0.4994, 0.2488], ["Mn", "2i", 0.064, 0.355, 0.7439], ["Mn", "2i", 0.0697, 0.8533, 0.7613], ["Ti", "1a", 0, 0, 0], ["Ti", "1c", 0, 0.5, 0], ["Ti", "2i", 0.0031, 0.2452, 0.5101], ["Se", "2i", 0.1322, 0.3423, 0.2501], ["Se", "2i", 0.1411, 0.8436, 0.2487], ["Se", "2i", 0.234, 0.2147, 0.9495], ["Se", "2i", 0.2342, 0.921, 0.5513], ["Se", "2i", 0.2398, 0.4236, 0.543], ["Se", "2i", 0.2455, 0.7085, 0.9591]], "relaxed_in": "r²SCAN", "starting_structure": "a calculated one from the Alexandria database"}, "ground_state": {"method": "r²SCAN", "program": "dft", "energy_above_hull_meV_per_atom": 40, "magnetic_order": "ferrimagnetic"}, "notes_on_the_results": {"notes": ["Every transition is moved up by 1.21 eV, which makes the least direct gap 1.65 eV, as in HSE06. The band gap in HSE06 is 1.56 eV, and without a phonon or the flip of a spin nothing is absorbed between the two.", "The transition across r²SCAN's least direct gap, at the zone-boundary point k = (0, 0, 0.5), is forbidden or nearly so: its Kane energy 2|p|²/m is under 0.01 eV. The first transition at that point whose mean Kane energy is 1 eV or more lies 1.93 eV higher.", "The polarisations' onsets lie close together: their spread, from where one reaches 1 per μm to where all do, is 0.06 eV.", "Up to 9 eV, the mean ε₂, smoothed by 0.1 eV, has peaks of 5.5 at 2.8 eV and 6.1 at 4.4 eV.", "Light of 589 nm lies above the direct gap, so the index there is the real part of a complex one, which we haven't tested and which can change fast with the wavelength. The mean index rises by 0.2390 from 656 to 486 nm, for an Abbe number of 7.3, which doesn't count, since the crystal absorbs at or near those wavelengths.", "Sunlight (AM1.5G) offers 27.0 mA/cm² above the band gap of 1.56 eV, of which a film 500 nm thick on a mirror, with no reflection at its front, absorbs 22.7 by direct transitions. With only the radiative loss of a perfect absorber with that gap, a film's efficiency would be 26.2%. That is as uncertain as the absorption near the edge.", "The shift exceeds the gap that it corrects, so the strength of the absorption near the edge is uncertain. Where that absorption is strong, the index is uncertain too, even at long wavelengths. In a magnet one shift for all transitions is crude, and those within an ion's own shell, which colour many such crystals, are missing.", "The remaining notes are on the crystal's structure and ground state.", "The crystal's relaxation began in space group Cmcm with 12 atoms in the primitive cell, and didn't keep that symmetry.", "Its opposed Mn and Ti moments are equal, as in an antiferromagnet, and it counts as ferrimagnetic only because no symmetry relates their sites.", "Against the structure on which the magnetic orders were first compared, the lowest one's relaxation shifts atoms by up to 0.12 Å.", "Without a U, the gap in r²SCAN of a compound with moments on an open d shell can be several times too narrow."]}, "run_times": {"this_property": ["HSE06 single point with band energies (24 atoms, 18 k-points, bands at 10 k-points, spin-polarised): 2.7 min on 32 vCPUs (AMD EPYC).", "r²SCAN single point with independent-particle optics (24 atoms, 75 k-points, 316 bands, k·p interpolation between the k-points, spin-polarised): 5.4 min on 16 vCPUs (Intel Xeon).", "r²SCAN single point with independent-particle optics (24 atoms, 75 k-points, 1 k-point for the optics, 70 empty bands, spin-polarised): 4.8 min on 16 vCPUs (Intel Xeon).", "Together these used 4.1 vCPU-hours."]}}